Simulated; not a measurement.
{"formula": "CrVO4", "space_group": "P2_1", "property": "relaxed structure and formation energy", "method": {"name": "r²SCAN+U (U = 1 eV on Cr and 1 eV on V)", "program": "dft", "known_error": "On oxides and halides with a U in our tests, it missed measured formation enthalpies by 0.03 eV per atom and volumes by 1% on average. Its competing phases and elements may have used any of our builds. Put on one zero, their energies agreed within 0.13 meV per atom in nine of ten, but about one magnetic run in fifty ended in another state."}, "notes": ["A learned potential took the relaxation's first steps, and DFT finished it. No distortion of lower symmetry was looked for, except any that an order of spins or orbitals brings, so the crystal may be unstable against one.", "The hull is built from a list of measured and predicted phases of these elements, in the same method. Most of those were relaxed by a learned potential and then loosely by DFT, which in a few left the potential's cell as it was.", "The energies of the metals with a U, and of O₂, F₂ and Cl₂, each have a shift that is fitted to measured formation enthalpies.", "A label such as O1 counts that element's sites, in the structure's order.", "The formation energy is relative to Cr's fitted energy, V's fitted energy and O₂'s fitted energy.", "In our tests on oxides, the gap in r²SCAN with a U missed measured ones by 0.5 eV on average, and was about as often too wide as too narrow.", "r²SCAN+U can choose the wrong magnetic order, or give one to a crystal that really has none."], "structure": {"cell": {"a": 5.339, "b": 4.575, "c": 5.394, "beta": 114.93}, "sites": [["Cr", "2a", 0.0006, 0, 0.25], ["V", "2a", 0.4757, 0.4477, 0.2393], ["O", "2a", 0.1694, 0.6849, 0.1179], ["O", "2a", 0.1693, 0.8158, 0.614], ["O", "2a", 0.3548, 0.1961, 0.4116], ["O", "2a", 0.357, 0.2933, 0.9186]], "relaxed_in": "r²SCAN+U (U = 1 eV on Cr and 1 eV on V)", "before_relaxation": {"source": "a calculated one from the Alexandria database", "space_group": "P2_1/c", "cell": {"a": 5.451, "b": 4.611, "c": 5.452, "beta": 114.93}, "sites": [["Cr", "2a", 0, 0, 0], ["V", "2d", 0.5, 0, 0.5], ["O", "4e", 0.1685, 0.1874, 0.3658], ["O", "4e", 0.3588, 0.7024, 0.6721]]}}, "values": {"formation_energy_eV_per_atom": -2.33, "energy_above_hull_meV_per_atom": 37, "band_gap_eV": 0.84, "gap_is_direct": false, "least_direct_gap_eV": 0.97, "density_g_per_cm3": 4.64, "volume_Å3_per_atom": 9.96, "magnetic_order": "ferromagnetic", "kind_of_order_is_decided_in_this_method": true, "net_moment_μB_per_formula_unit": 3.0, "dimensions_of_bonding": 3, "is_polar": true, "nearest_neighbours_Å": {"V–O": 1.72, "Cr–O": 1.94}, "neighbours": {"Cr": "6 O at 1.94 to 2.00 Å [CrO₆ octahedron, angles 78 to 102°]", "V": "6 O at 1.72 to 2.16 Å [VO₆ octahedron, uneven bonds, angles 79 to 102°]", "O1": "1 V at 1.84 Å and 2 Cr at 1.99 Å", "O2": "1 V at 1.82 Å and 2 Cr at 1.97 and 2.00 Å", "O3": "2 V at 1.76 and 2.05 Å and 1 Cr at 1.94 Å", "O4": "2 V at 1.72 and 2.16 Å and 1 Cr at 1.98 Å"}, "shortest_distances_of_other_pairs_Å": {"Cr–V": 2.8, "Cr–Cr": 3.53, "V–V": 3.54}, "lowest_mixture_of_other_formulas": [{"formula": "Cr2V4O13", "space_group": "P2_1/c", "share_of_atoms": 0.792, "formation_energy_eV_per_atom": -2.358, "structure_is_from": "the Materials Project"}, {"formula": "Cr2O3", "space_group": "R-3c", "share_of_atoms": 0.208, "formation_energy_eV_per_atom": -2.375, "structure_is_from": "the Materials Project"}], "energy_above_that_mixture_meV_per_atom": 31}, "measured": ["Measured on CrVO4 (phase II): band gap 2.6 eV.", "Measured on CrVO4 (orthorhombic CrVO4-type (phase III), Cmcm): band gap 2.62 eV (powder, 300 K, optical absorption).", "Measured on CrVO4 (Cmcm): optical gap 2.62 eV (from a Tauc plot for direct transitions, at room temperature, by optical absorption, on a pressed polycrystalline pellet).", "Measured on VCrO4 (Cmcm): volume 11.38 Å³/atom (diffraction)."], "notes_on_the_results": {"notes": ["The crystal's relaxation began in space group P2_1/c with 12 atoms in the primitive cell, and didn't keep that symmetry.", "Through its 6 O, Cr shares edges with 2 V, and corners with 4 Cr (Cr–O–Cr 126°) and 4 V. Through its 6 O, V shares edges with 2 Cr, and corners with 4 Cr and 4 V (V–O–V 131 to 137°).", "The crystal lies 37 meV per atom above another structure of this formula, a measured one (COD 1537316) in space group Cmcm. That structure has a formation energy of −2.367 eV per atom and 11.5 Å³ per atom, and is listed with 12 atoms in its primitive cell. On its own mesh of k-points, that structure's gap is 2.5 eV in r²SCAN+U (a full calculation may find another magnetic order, and a gap that differs by about 1 eV).", "The gap depends on the magnetic order: on the k-points of the final runs in r²SCAN+U, an order with opposed spins at +14.2 meV per Cr has a gap about 0.5 eV wider than the given order's.", "Occupations of the d shells' natural orbitals, out of 1 for each spin, with U = 1 eV on Cr and 1 eV on V: Cr, majority 0.97, 0.96, 0.95, 0.33, 0.31 and minority 0.25, 0.23, 0.10, 0.09, 0.07; V, majority 0.38, 0.37 × 2, 0.33, 0.25 and minority 0.37, 0.34, 0.26, 0.25, 0.22.", "The band gap is indirect, from the zone-boundary point k = (0.5, 0, 0) to a point near k = (0.03, 0.01, −0.13). Both edges of the gap belong to the majority spin. The least direct gap within one spin lies at a point near k = (0.38, 0.02, 0.1). Here k is in the reciprocal axes of the conventional cell."]}, "run_times": {"relaxation_and_ground_state": ["The learned potential PET-OMat, first guess at the structure, which DFT may not use (12 atoms): 11 s on 4 vCPUs (AMD EPYC).", "r²SCAN+U single point, 3 runs (12 atoms): from 13 s (72 k-points, spin-polarised) to 21 s (216 k-points, light settings) on 4 vCPUs (AMD EPYC), summing to 47 s.", "r²SCAN+U single point, 31 runs (spin-polarised): from 7 s (12 atoms, 216 k-points, light settings) to 2.3 min (24 atoms, 384 k-points) on 16 vCPUs, summing to 13 min.", "r²SCAN+U search for the lowest filling of the orbitals (12 atoms, 24 k-points, spin-polarised, light settings): 35 s on 4 vCPUs (AMD EPYC).", "r²SCAN+U relaxation, 5 runs (spin-polarised): from 12 s (12 atoms, 320 k-points, 2 steps) to 4.9 min (24 atoms, 384 k-points, 9 steps) on 16 vCPUs, summing to 6.8 min.", "r²SCAN+U single point with band energies, 3 runs (12 atoms, 320 k-points, spin-polarised): from 17 s (bands at 34 k-points) to 38 s (bands at 295 k-points) on 16 vCPUs (AMD EPYC), summing to 76 s.", "Together these used 5.7 vCPU-hours."]}}